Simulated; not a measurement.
{"formula": "BaMg6Sn4", "space_group": "P-6m2", "property": "optical response and colour of a metal", "method": {"name": "r²SCAN", "program": "dft", "known_error": "In our tests on 21 metals, its reflectance near 633 nm missed the measured one by 4 percentage points in the median, but by 19 to 28 in copper, TiN and AuAl₂, and in an earlier test by 38 in VN."}, "notes": ["The spectrum is that of independent particles, without local fields or spin–orbit coupling. The free electrons' damping isn't calculated, but taken as 0.1 eV. The transitions between bands are smeared by 0.1 eV, and their lifetimes, which would smooth peaks and dips, are left out.", "A reflectance is a flat surface's at normal incidence, and the colour is that of its mirror reflection in daylight. They and ε are means over polarisations. The film is free-standing and has that mean ε, and the sunlight is AM1.5G. The sphere is far smaller than the wavelength, and a value for a range is a mean over photon energy.", "The lowest plasmon is taken as the first energy at which ε₁ rises through zero with an ε₂ under 2, or under 5 if that zero is sharp. The strongest peak of energy loss can lie far higher. Over 8 eV ε₁ often grazes zero, so the plasmon can be many eV wide, and another zero could have counted. Its energy hasn't been tested against measurement."], "values": {"unscreened_plasma_energy_of_free_electrons_eV": 3.12, "least_unscreened_plasma_energy_over_polarisations_eV": 1.76, "polarisation_of_plasmon_and_onset": "across c", "lowest_plasmon_eV": 11.76, "interband_onset_eV": null, "reflectance_percent": {"450 nm": 62, "550 nm": 60, "633 nm": 54, "650 nm": 53}, "permittivity_at_633_nm": {"ε1": 16, "ε2": 26}, "interband_ε2": {"0.5 eV": 24, "0.75 eV": 36, "1 eV": 26, "1.25 eV": 18, "1.5 eV": 15, "2 eV": 27, "3 eV": 22, "5 eV": 3.6}, "colour_CIELAB": {"L*": 82, "a*": -3, "b*": -3, "C*": 4}, "sunlight_absorbed_by_an_opaque_piece_percent": 44, "daylight_through_a_10_nm_film_percent": 13, "width_of_hyperbolic_range_eV": 0.0, "absorption_of_a_small_sphere_in_water_um2_per_um3": {"400 to 700 nm": 8.7, "700 to 1350 nm": 4.9}, "mean_interband_ε2_from_800_to_2500_nm": 24}, "structure": {"cell": {"a": 8.48, "c": 4.64}, "sites": [["Ba", "1a", 0, 0, 0], ["Mg", "3j", 0.5384, 0.4616, 0], ["Mg", "3k", 0.2037, 0.7963, 0.5], ["Sn", "1c", "1/3", "2/3", 0], ["Sn", "3k", 0.8078, 0.1922, 0.5]], "relaxed_in": "r²SCAN", "starting_structure": "a calculated one from the Alexandria database"}, "ground_state": {"method": "r²SCAN", "program": "dft", "energy_above_hull_meV_per_atom": 103, "magnetic_order": "none"}, "notes_on_the_results": {"notes": ["The free electrons' plasma energy is 3.12 eV (3.6 across c and 1.8 along c). The plasmon is given for light polarised across c, where the crystal conducts best. That polarisation's ε₁ first rises through zero at 0.58 eV, but with an ε₂ of 39 that is too damped to count as a plasmon. The lowest zero that is sharp, or has little loss, is the plasmon at 11.76 eV.", "Up to 8 eV, the mean ε₂ of the transitions between bands has local peaks of 36 at 0.8 eV and 35 at 2.3 eV. For light polarised across c, the ε₂ of the transitions between bands is already over 1 at 0.3 eV, the lowest energy that is looked at, so no onset is given. A clear window, in which it stays under 1 just above the plasmon, is looked for only where the plasmon lies under 5 eV.", "At 633 nm, depending on the polarisation, it reflects 56% across c and 50% along c, a contrast of 6 points.", "Between 0.5 and 5 eV, a small sphere of it in water absorbs with its most prominent peak at 1.40 eV, where its cross-section for each volume is 6.4 μm² per μm³ and ε is 4.0 + 16i for the polarisation that absorbs most. By 5 eV that cross-section has risen further, to 113. The sphere's plasmon needs ε₁ near −3.5 and a small ε₂.", "From 0.79 eV to 1.26 eV, ε₁ is negative for one polarisation and positive for another, and that is the widest of several such stretches. But to count as hyperbolic it has to be larger in size than ε₂ in both, and no such range is 0.05 eV wide. Within that stretch it comes nearest at 1.00 eV, where ε is −5.9 + 31i across c and 20 + 20i along c."]}, "run_times": {"this_property": ["r²SCAN single point with independent-particle optics (11 atoms, 250 k-points, 149 bands, k·p interpolation between the k-points): 2.6 min on 4 vCPUs (Intel Xeon)."]}}